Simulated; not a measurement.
{"formula": "CuFeO(PO4)", "space_group": "Pnma", "property": "infrared spectrum", "method": {"name": "r²SCAN+U (U = 2.5 eV on Fe), from the harmonic vibrations at Γ and the Born charges, with those charges from Berry phases, and with the electronic permittivity in HSE06", "program": "dft", "known_error": "In our tests of r²SCAN on 200 measured infrared and Raman lines of 41 crystals, half of the frequencies were within 1.6% and nine in ten within 7%, soft ones worst, but no intensity was compared with a measurement; none of those tests was on a magnet."}, "notes": ["In our tests HSE06's electronic permittivity was 5% below the measured one in MnO, and 7 to 25% below PBEsol+U's in four oxides.", "By symmetry, the optical modes are 13Ag + 8B1g + 13B2g + 8B3g, seen in Raman spectra alone; 15B1u + 10B2u + 15B3u, seen in infrared spectra alone; and 11Au, seen in neither.", "Only a few kinds of bond are examined in naming a mode's motion, so it may also stretch others.", "The magnetic order has less symmetry than the atoms, and the modes are averaged over its domains, so any splitting that it causes is left out.", "The lines are at their harmonic, transverse frequencies. Stability away from Γ wasn't calculated. Intensities are areas, averaged over directions and for a mole of the formula as it's written. A relative one has the largest as 100, and is null where symmetry forbids the line. Brackets give the direction of the field that is absorbed. Only the main shares of the kinetic energy are given.", "The remaining notes are on the crystal's structure and ground state.", "r²SCAN+U can choose the wrong magnetic order, or give one to a crystal that really has none."], "caution": "The crystal's structure or ground state is in some doubt; see the notes after the results.", "structure": {"cell": {"a": 7.584, "b": 6.407, "c": 7.144}, "sites": [["Cu", "4a", 0, 0, 0], ["Fe", "4c", 0.1757, 0.25, 0.287], ["P", "4c", 0.3921, 0.25, 0.8691], ["O", "4c", 0.0687, 0.25, 0.5313], ["O", "4c", 0.2364, 0.25, 0.0042], ["O", "4c", 0.4152, 0.25, 0.3699], ["O", "8d", 0.1236, 0.5564, 0.2399]], "relaxed_in": "r²SCAN+U (U = 2.5 eV on Fe)", "starting_structure": "a measured one from the Crystallography Open Database"}, "values": {"infrared_active_lines": 40, "strongest_line_cm-1": 967, "its_intensity_km_per_mol": 1363, "total_intensity_km_per_mol": 7377, "highest_polar_longitudinal_frequency_cm-1": 1177, "lines": [{"frequency_cm-1": 90, "symmetry": "Au", "relative_intensity": null, "raman_active": false, "kinetic_energy": "Cu 37%, O 34%, Fe 23%"}, {"frequency_cm-1": 94, "symmetry": "B3g", "relative_intensity": null, "raman_active": true, "kinetic_energy": "O 87%", "motion": "turns PO₄ groups"}, {"frequency_cm-1": 110, "symmetry": "Au", "relative_intensity": null, "raman_active": false, "kinetic_energy": "Cu 67%, O 32%"}, {"frequency_cm-1": 114, "symmetry": "B1u (∥ c)", "relative_intensity": 0, "raman_active": false, "kinetic_energy": "Cu 56%, Fe 28%"}, {"frequency_cm-1": 126, "symmetry": "B2u (∥ b)", "relative_intensity": 0, "raman_active": false, "kinetic_energy": "Cu 93%"}, {"frequency_cm-1": 127, "symmetry": "Ag", "relative_intensity": null, "raman_active": true, "kinetic_energy": "O 52%, Fe 28%, P 20%", "motion": "shifts PO₄ groups"}, {"frequency_cm-1": 141, "symmetry": "B1g", "relative_intensity": null, "raman_active": true, "kinetic_energy": "O 95%", "motion": "turns PO₄ groups"}, {"frequency_cm-1": 141, "symmetry": "B3u (∥ a)", "relative_intensity": 0, "raman_active": false, "kinetic_energy": "Fe 41%, Cu 31%, O 18%"}, {"frequency_cm-1": 147, "symmetry": "B3g", "relative_intensity": null, "raman_active": true, "kinetic_energy": "O 50%, Fe 41%"}, {"frequency_cm-1": 150, "symmetry": "Au", "relative_intensity": null, "raman_active": false, "kinetic_energy": "Cu 71%, O 15%"}, {"frequency_cm-1": 152, "symmetry": "B3u (∥ a)", "relative_intensity": 5, "raman_active": false, "kinetic_energy": "Cu 60%, O 29%"}, {"frequency_cm-1": 160, "symmetry": "B2u (∥ b)", "relative_intensity": 0, "raman_active": false, "kinetic_energy": "Cu 56%, O 30%"}, {"frequency_cm-1": 163, "symmetry": "B1g", "relative_intensity": null, "raman_active": true, "kinetic_energy": "Fe 62%, O 22%, P 16%"}, {"frequency_cm-1": 168, "symmetry": "B1u (∥ c)", "relative_intensity": 0, "raman_active": false, "kinetic_energy": "Cu 56%, O 21%, Fe 18%"}, {"frequency_cm-1": 173, "symmetry": "B2g", "relative_intensity": null, "raman_active": true, "kinetic_energy": "O 51%, Fe 29%, P 20%", "motion": "shifts PO₄ groups"}, {"frequency_cm-1": 174, "symmetry": "B2u (∥ b)", "relative_intensity": 4, "raman_active": false, "kinetic_energy": "O 50%, Cu 40%"}, {"frequency_cm-1": 176, "symmetry": "Ag", "relative_intensity": null, "raman_active": true, "kinetic_energy": "Fe 65%, O 26%"}, {"frequency_cm-1": 186, "symmetry": "B1u (∥ c)", "relative_intensity": 0, "raman_active": false, "kinetic_energy": "O 77%", "motion": "turns PO₄ groups"}, {"frequency_cm-1": 190, "symmetry": "B3u (∥ a)", "relative_intensity": 3, "raman_active": false, "kinetic_energy": "O 63%, Cu 21%"}, {"frequency_cm-1": 195, "symmetry": "Au", "relative_intensity": null, "raman_active": false, "kinetic_energy": "O 52%, Cu 35%"}, {"frequency_cm-1": 196, "symmetry": "B1u (∥ c)", "relative_intensity": 0, "raman_active": false, "kinetic_energy": "Cu 50%, O 27%"}, {"frequency_cm-1": 196, "symmetry": "B2g", "relative_intensity": null, "raman_active": true, "kinetic_energy": "O 76%"}, {"frequency_cm-1": 198, "symmetry": "Ag", "relative_intensity": null, "raman_active": true, "kinetic_energy": "Fe 62%, O 36%"}, {"frequency_cm-1": 207, "symmetry": "B3u (∥ a)", "relative_intensity": 18, "raman_active": false, "kinetic_energy": "Fe 59%, Cu 19%, O 17%"}, {"frequency_cm-1": 211, "symmetry": "Au", "relative_intensity": null, "raman_active": false, "kinetic_energy": "O 40%, Cu 30%, Fe 21%"}, {"frequency_cm-1": 214, "symmetry": "B3g", "relative_intensity": null, "raman_active": true, "kinetic_energy": "O 67%, Fe 32%", "motion": "turns PO₄ groups"}, {"frequency_cm-1": 235, "symmetry": "B2u (∥ b)", "relative_intensity": 2, "raman_active": false, "kinetic_energy": "O 65%, Fe 18%, Cu 17%", "motion": "turns PO₄ groups"}, {"frequency_cm-1": 238, "symmetry": "B2g", "relative_intensity": null, "raman_active": true, "kinetic_energy": "O 64%, Fe 26%"}, {"frequency_cm-1": 244, "symmetry": "B1g", "relative_intensity": null, "raman_active": true, "kinetic_energy": "O 85%"}, {"frequency_cm-1": 249, "symmetry": "B2g", "relative_intensity": null, "raman_active": true, "kinetic_energy": "Fe 67%, O 29%"}, {"frequency_cm-1": 259, "symmetry": "B3u (∥ a)", "relative_intensity": 1, "raman_active": false, "kinetic_energy": "Cu 84%"}, {"frequency_cm-1": 271, "symmetry": "Ag", "relative_intensity": null, "raman_active": true, "kinetic_energy": "O 73%, P 23%", "motion": "shifts PO₄ groups"}, {"frequency_cm-1": 280, "symmetry": "B2u (∥ b)", "relative_intensity": 9, "raman_active": false, "kinetic_energy": "O 43%, Cu 42%, Fe 15%"}, {"frequency_cm-1": 286, "symmetry": "Au", "relative_intensity": null, "raman_active": false, "kinetic_energy": "O 53%, Cu 35%"}, {"frequency_cm-1": 292, "symmetry": "Ag", "relative_intensity": null, "raman_active": true, "kinetic_energy": "O 78%, Fe 18%", "motion": "stretches Fe–O"}, {"frequency_cm-1": 303, "symmetry": "B1u (∥ c)", "relative_intensity": 0, "raman_active": false, "kinetic_energy": "Cu 39%, O 35%, Fe 23%"}, {"frequency_cm-1": 305, "symmetry": "B3u (∥ a)", "relative_intensity": 6, "raman_active": false, "kinetic_energy": "O 54%, Fe 30%"}, {"frequency_cm-1": 322, "symmetry": "B1u (∥ c)", "relative_intensity": 0, "raman_active": false, "kinetic_energy": "O 44%, Fe 31%, Cu 22%"}, {"frequency_cm-1": 325, "symmetry": "B2g", "relative_intensity": null, "raman_active": true, "kinetic_energy": "O 51%, Fe 40%"}, {"frequency_cm-1": 332, "symmetry": "B3u (∥ a)", "relative_intensity": 3, "raman_active": false, "kinetic_energy": "O 48%, Cu 37%"}, {"frequency_cm-1": 336, "symmetry": "B2u (∥ b)", "relative_intensity": 20, "raman_active": false, "kinetic_energy": "O 82%"}, {"frequency_cm-1": 342, "symmetry": "B1u (∥ c)", "relative_intensity": 44, "raman_active": false, "kinetic_energy": "Fe 38%, O 37%", "motion": "stretches Fe–O"}, {"frequency_cm-1": 346, "symmetry": "Ag", "relative_intensity": null, "raman_active": true, "kinetic_energy": "O 86%"}, {"frequency_cm-1": 349, "symmetry": "Au", "relative_intensity": null, "raman_active": false, "kinetic_energy": "O 80%"}, {"frequency_cm-1": 362, "symmetry": "B3g", "relative_intensity": null, "raman_active": true, "kinetic_energy": "O 84%"}, {"frequency_cm-1": 362, "symmetry": "B2g", "relative_intensity": null, "raman_active": true, "kinetic_energy": "O 86%"}, {"frequency_cm-1": 365, "symmetry": "B1g", "relative_intensity": null, "raman_active": true, "kinetic_energy": "O 82%, Fe 15%"}, {"frequency_cm-1": 376, "symmetry": "B3u (∥ a)", "relative_intensity": 4, "raman_active": false, "kinetic_energy": "O 85%", "motion": "stretches Fe–O"}, {"frequency_cm-1": 380, "symmetry": "B3g", "relative_intensity": null, "raman_active": true, "kinetic_energy": "O 83%", "motion": "stretches Fe–O and Cu–O"}, {"frequency_cm-1": 395, "symmetry": "B1u (∥ c)", "relative_intensity": 10, "raman_active": false, "kinetic_energy": "O 68%, Cu 19%"}, {"frequency_cm-1": 396, "symmetry": "B1g", "relative_intensity": null, "raman_active": true, "kinetic_energy": "O 89%", "motion": "bends PO₄ groups"}, {"frequency_cm-1": 422, "symmetry": "B2u (∥ b)", "relative_intensity": 4, "raman_active": false, "kinetic_energy": "O 82%", "motion": "stretches Fe–O"}, {"frequency_cm-1": 424, "symmetry": "Au", "relative_intensity": null, "raman_active": false, "kinetic_energy": "O 81%", "motion": "bends PO₄ groups"}, {"frequency_cm-1": 444, "symmetry": "Ag", "relative_intensity": null, "raman_active": true, "kinetic_energy": "O 95%", "motion": "bends PO₄ groups"}, {"frequency_cm-1": 460, "symmetry": "B2g", "relative_intensity": null, "raman_active": true, "kinetic_energy": "O 92%", "motion": "bends PO₄ groups"}, {"frequency_cm-1": 466, "symmetry": "B1g", "relative_intensity": null, "raman_active": true, "kinetic_energy": "O 97%", "motion": "stretches Cu–O"}, {"frequency_cm-1": 471, "symmetry": "B3u (∥ a)", "relative_intensity": 30, "raman_active": false, "kinetic_energy": "O 91%", "motion": "bends PO₄ groups"}, {"frequency_cm-1": 475, "symmetry": "B1u (∥ c)", "relative_intensity": 0, "raman_active": false, "kinetic_energy": "O 90%", "motion": "bends PO₄ groups"}, {"frequency_cm-1": 478, "symmetry": "B3g", "relative_intensity": null, "raman_active": true, "kinetic_energy": "O 98%", "motion": "stretches Cu–O"}, {"frequency_cm-1": 491, "symmetry": "B2u (∥ b)", "relative_intensity": 21, "raman_active": false, "kinetic_energy": "O 86%", "motion": "stretches Cu–O"}, {"frequency_cm-1": 493, "symmetry": "Au", "relative_intensity": null, "raman_active": false, "kinetic_energy": "O 86%", "motion": "stretches Cu–O"}, {"frequency_cm-1": 532, "symmetry": "Ag", "relative_intensity": null, "raman_active": true, "kinetic_energy": "O 90%", "motion": "stretches Fe–O"}, {"frequency_cm-1": 556, "symmetry": "B3u (∥ a)", "relative_intensity": 15, "raman_active": false, "kinetic_energy": "O 70%, P 25%", "motion": "bends PO₄ groups"}, {"frequency_cm-1": 562, "symmetry": "Au", "relative_intensity": null, "raman_active": false, "kinetic_energy": "O 64%, P 28%", "motion": "bends PO₄ groups"}, {"frequency_cm-1": 566, "symmetry": "B2u (∥ b)", "relative_intensity": 9, "raman_active": false, "kinetic_energy": "O 60%, P 33%", "motion": "bends PO₄ groups"}, {"frequency_cm-1": 569, "symmetry": "B1g", "relative_intensity": null, "raman_active": true, "kinetic_energy": "O 69%, P 29%", "motion": "bends PO₄ groups"}, {"frequency_cm-1": 569, "symmetry": "B1u (∥ c)", "relative_intensity": 7, "raman_active": false, "kinetic_energy": "O 78%, P 15%", "motion": "stretches Fe–O"}, {"frequency_cm-1": 573, "symmetry": "B3g", "relative_intensity": null, "raman_active": true, "kinetic_energy": "O 68%, P 31%", "motion": "bends PO₄ groups"}, {"frequency_cm-1": 575, "symmetry": "Ag", "relative_intensity": null, "raman_active": true, "kinetic_energy": "O 63%, P 30%", "motion": "bends PO₄ groups"}, {"frequency_cm-1": 577, "symmetry": "B3u (∥ a)", "relative_intensity": 11, "raman_active": false, "kinetic_energy": "O 84%", "motion": "stretches Fe–O"}, {"frequency_cm-1": 582, "symmetry": "B2g", "relative_intensity": null, "raman_active": true, "kinetic_energy": "O 84%", "motion": "stretches Fe–O"}, {"frequency_cm-1": 590, "symmetry": "B2g", "relative_intensity": null, "raman_active": true, "kinetic_energy": "O 68%, P 26%", "motion": "bends PO₄ groups"}, {"frequency_cm-1": 592, "symmetry": "B1u (∥ c)", "relative_intensity": 0, "raman_active": false, "kinetic_energy": "O 77%, P 19%", "motion": "stretches Fe–O"}, {"frequency_cm-1": 616, "symmetry": "Ag", "relative_intensity": null, "raman_active": true, "kinetic_energy": "O 81%, P 19%", "motion": "bends PO₄ groups"}, {"frequency_cm-1": 619, "symmetry": "B1u (∥ c)", "relative_intensity": 6, "raman_active": false, "kinetic_energy": "O 80%, P 19%", "motion": "bends PO₄ groups"}, {"frequency_cm-1": 622, "symmetry": "B3u (∥ a)", "relative_intensity": 6, "raman_active": false, "kinetic_energy": "O 74%, P 22%", "motion": "bends PO₄ groups"}, {"frequency_cm-1": 627, "symmetry": "B2g", "relative_intensity": null, "raman_active": true, "kinetic_energy": "O 79%, P 20%", "motion": "bends PO₄ groups"}, {"frequency_cm-1": 965, "symmetry": "Au", "relative_intensity": null, "raman_active": false, "kinetic_energy": "O 64%, P 36%", "motion": "stretches P–O antisymmetrically"}, {"frequency_cm-1": 967, "symmetry": "B2u (∥ b)", "relative_intensity": 100, "raman_active": false, "kinetic_energy": "O 63%, P 37%", "motion": "stretches P–O antisymmetrically"}, {"frequency_cm-1": 972, "symmetry": "B3g", "relative_intensity": null, "raman_active": true, "kinetic_energy": "O 63%, P 37%", "motion": "stretches P–O antisymmetrically"}, {"frequency_cm-1": 978, "symmetry": "B1g", "relative_intensity": null, "raman_active": true, "kinetic_energy": "O 61%, P 38%", "motion": "stretches P–O antisymmetrically"}, {"frequency_cm-1": 979, "symmetry": "Ag", "relative_intensity": null, "raman_active": true, "kinetic_energy": "O 74%, P 25%", "motion": "stretches P–O"}, {"frequency_cm-1": 984, "symmetry": "B1u (∥ c)", "relative_intensity": 34, "raman_active": false, "kinetic_energy": "O 81%, P 18%", "motion": "stretches P–O"}, {"frequency_cm-1": 986, "symmetry": "B3u (∥ a)", "relative_intensity": 3, "raman_active": false, "kinetic_energy": "O 95%", "motion": "stretches P–O"}, {"frequency_cm-1": 989, "symmetry": "B2g", "relative_intensity": null, "raman_active": true, "kinetic_energy": "O 93%", "motion": "stretches P–O"}, {"frequency_cm-1": 1036, "symmetry": "Ag", "relative_intensity": null, "raman_active": true, "kinetic_energy": "O 84%, P 16%", "motion": "stretches P–O"}, {"frequency_cm-1": 1037, "symmetry": "B1u (∥ c)", "relative_intensity": 60, "raman_active": false, "kinetic_energy": "O 76%, P 24%", "motion": "stretches P–O"}, {"frequency_cm-1": 1067, "symmetry": "B2g", "relative_intensity": null, "raman_active": true, "kinetic_energy": "O 65%, P 35%", "motion": "stretches P–O antisymmetrically"}, {"frequency_cm-1": 1073, "symmetry": "B3u (∥ a)", "relative_intensity": 62, "raman_active": false, "kinetic_energy": "O 61%, P 39%", "motion": "stretches P–O antisymmetrically"}, {"frequency_cm-1": 1079, "symmetry": "Ag", "relative_intensity": null, "raman_active": true, "kinetic_energy": "O 63%, P 37%", "motion": "stretches P–O antisymmetrically"}, {"frequency_cm-1": 1100, "symmetry": "B3u (∥ a)", "relative_intensity": 24, "raman_active": false, "kinetic_energy": "O 68%, P 32%", "motion": "stretches P–O antisymmetrically"}, {"frequency_cm-1": 1108, "symmetry": "B2g", "relative_intensity": null, "raman_active": true, "kinetic_energy": "O 62%, P 38%", "motion": "stretches P–O antisymmetrically"}, {"frequency_cm-1": 1127, "symmetry": "B1u (∥ c)", "relative_intensity": 17, "raman_active": false, "kinetic_energy": "O 63%, P 37%", "motion": "stretches P–O antisymmetrically"}]}, "ground_state": {"method": "r²SCAN+U", "program": "dft", "energy_above_hull_meV_per_atom": 0, "magnetic_order": "antiferromagnetic"}, "notes_on_the_results": {"notes": ["The Born charges, as means over directions and each element's atoms, are 2.00 for Cu, 3.90 for Fe, 4.29 for P and −2.04 for O. A line's dipole needn't follow from the mean Born charges, since their principal values run from 1.44 to 2.47 for Cu and from −3.60 to −1.04 for O.", "The remaining notes are on the crystal's structure and ground state.", "In its magnetic order, a distortion shifts atoms by up to 0.02 Å, which is averaged out in the structure that is given.", "The crystal has moments on Cu, which has no U, and in our tests on such compounds the gap in r²SCAN+U was typically a third of HSE06's."]}, "run_times": {"this_property": ["r²SCAN+U finite-difference Γ-point phonons with their ground state (64 atoms, 24 k-points, spin-polarised): 65 min on 16 vCPUs (AMD EPYC).", "r²SCAN+U single point with Berry-phase polarisation, 97 runs (64 atoms, 48 k-points, spin-polarised): 70 s to 2.6 min each on 16 vCPUs, summing to 3.2 h.", "HSE06 single point (64 atoms, 8 k-points, spin-polarised): 2.3 min on 16 vCPUs (AMD EPYC).", "HSE06 DFPT permittivity and Born charges with their ground state (64 atoms, 8 k-points, further k-points of its own for the field's response, spin-polarised): 30 min on 32 vCPUs (AMD EPYC).", "Together these used 86 vCPU-hours."]}}